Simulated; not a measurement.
{"formula": "Nb4MnSi", "space_group": "P4/mcc", "property": "magnetic ground state among collinear orders", "method": {"name": "r²SCAN", "program": "dft", "known_error": "On metals of V to Ni other than oxides and halides in our tests, it told rightly whether a magnet has a net moment or is an antiferromagnet in 82 of 96, made strong magnets' net moments 14% too large on average, and gave moments to 13 of 22 that have no magnetic order. Its competing phases and elements may have used any of our builds. Put on one zero, their energies agreed within 0.13 meV per atom in nine of ten, but about one magnetic run in fifty ended in another state."}, "notes": ["The moments are spins alone, and a site's is that within a sphere whose radius is about 0.4 of its atom's shortest bond.", "Plain r²SCAN's moments in the antiferromagnetic metals that we tested were about right where the measured ones are large, but 1 to 2 μB too high where those are about 2 μB or less. Plain r²SCAN also gives moments, small or large, to many metals that have no magnetic order."], "caution": "Some of these results are doubtful; see the notes after them.", "structure": {"cell": {"a": 6.226, "c": 5.093}, "sites": [["Nb", "8m", 0.1562, 0.3386, 0], ["Mn", "2a", 0, 0, 0.25], ["Si", "2c", 0.5, 0.5, 0.25]], "relaxed_in": "r²SCAN", "starting_structure": "a calculated one from the Alexandria database"}, "values": {"magnetic_order": "antiferromagnetic", "kind_of_order_is_decided_in_this_method": true, "net_moment_μB_per_formula_unit": 0.0, "site_moments_μB": {"Nb": [0.11, -0.11], "Mn": [2.41, -2.41]}, "list_of_orders": [{"order": "the ground state's order (spins opposed in none of the Mn–Mn pairs at 2.55 Å and all at 6.23 Å)", "energy_meV_per_magnetic_atom": -32}, {"order": "spins opposed in none of the Mn–Mn pairs at 2.55 Å and half at 6.23 Å", "energy_meV_per_magnetic_atom": -21}, {"order": "parallel spins", "energy_meV_per_magnetic_atom": 0}, {"order": "spins opposed in half of the Mn–Mn pairs at 2.55 Å and all at 6.23 Å", "energy_meV_per_magnetic_atom": 82}, {"order": "spins opposed in all of the Mn–Mn pairs at 2.55 Å and none at 6.23 Å", "energy_meV_per_magnetic_atom": 144}]}, "ground_state": {"method": "r²SCAN", "program": "dft", "energy_above_hull_meV_per_atom": 96}, "notes_on_the_results": {"notes": ["By their coarse meshes of k-points, the list's energies can be several meV off.", "Spins are parallel out to 5.09 Å, and opposed in all of the Mn–Mn pairs at 6.23 Å and in all at 6.73 Å. The spins form alternating (110) layers, 4.4 Å apart.", "This is the lowest state found from 15 collinear starts. The list's distances and energies, per Mn, are from rougher runs with fewer k-points, on the structure relaxed from parallel spins. With the two compared states relaxed and with the full k-points, this state lies 35 meV per Mn below parallel spins. The list leaves out further states, from +85 up."]}}